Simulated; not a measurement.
{"formula": "BaAg2Hg2O4", "space_group": "P4/nbm", "property": "electronic permittivity and Born charges", "method": {"name": "HSE06 perturbation theory, with the ions held, on the structure from r²SCAN", "program": "dft", "known_error": "In our tests of HSE06 on 19 crystals without moments, the electronic permittivity was typically 2% from the measured one, and at worst 35% too low."}, "notes": ["The indices and the reflectance, at normal incidence, hold well below the gap and above the vibrations, and the polarisability is by Clausius and Mossotti's relation. A single permittivity is a mean over directions, and the single index and the reflectance follow from the mean electronic permittivity. The principal indices are listed lowest first, and the birefringence is their spread.", "Tensors have x along a and y in the plane of a and b, and a Born tensor is that of the atom at its site's listed position, with a row for each direction of the field.", "The structure's stability wasn't tested in HSE06.", "The values leave out spin–orbit coupling.", "The remaining notes are on the crystal's structure and ground state.", "r²SCAN puts Cu's and Ag's filled d levels too high, so such a compound's gap is typically 0.8 to 1.5 eV too narrow, and can close."], "caution": "Some of these results are doubtful; see the notes after them.", "values": {"electronic_permittivity": 4.93, "refractive_index": 2.22, "principal_refractive_indices": [2.128, 2.265, 2.265], "birefringence": 0.137, "reflectance_below_the_gap": 0.144, "electronic_polarisability_Å3_per_formula_unit": 22.3, "electronic_permittivity_tensor": [[5.13, 0, 0], [0, 5.13, 0], [0, 0, 4.53]], "born_charges_e": [{"site": "Ag", "mean": 0.7, "tensor": [[0.32, -0.03, 0.46], [-0.03, 0.32, -0.46], [0.16, -0.16, 1.44]]}, {"site": "Ba", "mean": 2.91, "tensor": [[2.92, 0, 0], [0, 2.92, 0], [0, 0, 2.89]]}, {"site": "Hg", "mean": 1.72, "tensor": [[2.26, 0.58, 0], [0.58, 2.26, 0], [0, 0, 0.66]]}, {"site": "O", "mean": -1.94, "tensor": [[-2.02, 0.6, -0.14], [0.6, -2.02, 0.14], [-0.08, 0.08, -1.77]]}]}, "structure": {"origin_choice": 2, "cell": {"a": 6.821, "c": 7.091}, "sites": [["Ag", "4e", 0, 0, 0], ["Ba", "2b", 0.25, 0.25, 0.5], ["Hg", "4h", 0.75, 0.25, 0.2795], ["O", "8m", 0.0419, 0.9581, 0.2887]], "relaxed_in": "r²SCAN", "starting_structure": "a measured one from the Crystallography Open Database"}, "ground_state": {"method": "r²SCAN", "program": "dft", "energy_above_hull_meV_per_atom": 0, "magnetic_order": "none"}, "notes_on_the_results": {"notes": ["Where the gap without exact exchange is narrow or closed, as it is here, HSE06's electronic permittivity can be far off."]}, "run_times": {"this_property": ["HSE06 single point (18 atoms, 3×3×3 k-mesh): 29 s on 16 vCPUs (Intel Xeon).", "HSE06 DFPT permittivity and Born charges with their ground state (18 atoms, 3×3×3 k-mesh, further k-points of its own for the field's response): 83 s on 32 vCPUs (Intel Xeon).", "Together these used 52 vCPU-minutes."]}}